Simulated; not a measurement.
{"material": "amorphous TiO₂ on Ge", "family": "amorphous insulators on silicon, germanium and other cubic channels", "design": {"channel": "Ge", "host": "Ti", "guest": null, "share": 0.2, "nitrogen": 0}, "what": "one periodic stack of amorphous TiO₂ and Ge(001), with two interfaces", "formula": "Ti42Ge88O100", "method": "A stack is periodic, with two abrupt interfaces on Ge(001), and has no native oxide, interlayer, hydrogen or fixed charge. The insulator has just enough extra anions to take the electrons of the faces' cut bonds. The insulator was melted and quenched between the faces by the learned potential PET-MAD, with every mass set to 25 u, under restraints that keep the channel whole, its back bonds free of anions, the anions apart and the film unpolarised. Then r²SCAN relaxed it for up to about eight steps at one k-point, with the channel's inner planes held, and lined up the two sides by the potentials at their atoms. The insulator's edges are medians over 6 cells of the glass alone, which PET-MAD quenched and r²SCAN relaxed. They are from PBE0 with 1/ε∞ of exact exchange, in one snapshot of PET-MAD's zero-point and 300 K vibrations. The channel's edges are HSE06's at r²SCAN's lattice, with the valence edge raised as spin–orbit coupling raises r²SCAN's. The code is our DFT code, but for the channel's lattice and spin–orbit shift and the glass's ε∞, which are VASP's.", "check_against_measurements": {"summary": "This method failed its check, against internal photoemission from one group on 12 channels and photoemission from seven groups on silicon. Between channels, a change in the insulator's conduction edge over the channel's valence edge was 0.68 eV off (root mean square), where 0.5 was allowed and predicting no change gives 0.70. A change of insulator was 0.69 eV off for electrons, against 0.64, and 0.87 for holes, against 0.92. Without silica, both were about twice as far off as predicting no change. Against internal photoemission, the conduction edges of insulators other than silica lay 0.5 eV too low on silicon, on average, and 0.5 eV too high on germanium. Barriers for holes were 0.7 eV too high on average, and Al₂O₃'s and HfO₂'s on silicon 0.9 to 2.3 eV too high. Nine of the alloy channels weren't compared, SiGe among them. The channel's gap, which the barrier for electrons subtracts, is unchecked, as are the density, the permittivity and the bonds.", "properties": {}}, "caveats": ["The potential feels no long-range field, and it sets where the ions near the interface end up, and so the interface's dipole. Melting eight pairs again in r²SCAN moved their mean barriers by up to 0.7 eV, and the standard errors leave that out.", "A stack has a gap if r²SCAN gives it over 0.3 eV at its one k-point. The others are averaged in, and the mean is unsound if they are the majority.", "By our own rule, a cell is partly crystallised if its cations' strongest Bragg peak is over half a perfect crystal's. Glassy ones have 0.15 to 0.4 of it, and some lie between.", "The hybrid's gaps of these glasses can miss those of real films by about 2 eV either way. Silica's is 9.9 eV against a measured 8.9 (Afanas'ev and Stesmans, 2000)."], "this_stack": {"electron_barrier_ev": 1.114, "hole_barrier_ev": 2.928, "r2scan_gap_at_one_k_point_ev": 0.897}, "mean_of_all_stacks": {"electron_barrier_ev": 0.962, "hole_barrier_ev": 3.081, "percent_with_a_gap": 100.0}, "partly_crystallised": false, "strongest_bragg_peak_of_the_cations": 0.158, "mean_atom_of_the_channel_faces": {"bonds_to_insulator_anions": 2.0, "bonds_to_insulator_cations": 0.0, "bonds_along_the_face": 0.0, "share_with_under_four_bonds": 0.0}, "largest_force_left_ev_angstrom": 0.105, "quench_ps": 14.4, "structure_from_learned_potential": {"lattice_angstrom": [[11.361, 0.0, 0.0], [0.0, 11.361, 0.0], [0.0, 0.0, 31.588]], "sites_fractional": [["Ge", 0.9756, 0.9698, 0.4468], ["Ge", 0.2708, 0.264, 0.4445], ["Ge", 0.9828, 0.495, 0.4427], ["Ge", 0.1818, 0.7074, 0.4575], ["Ge", 0.4626, 0.0154, 0.4551], ["Ge", 0.7776, 0.2842, 0.455], ["Ge", 0.4701, 0.4774, 0.4437], ["Ge", 0.7558, 0.775, 0.4542], ["Ge", 0.1185, 0.3702, 0.4039], ["Ge", 0.3727, 0.1278, 0.3983], ["Ge", 0.1128, 0.8577, 0.4031], ["Ge", 0.3522, 0.6292, 0.4095], ["Ge", 0.6266, 0.3726, 0.4058], ["Ge", 0.8708, 0.1288, 0.409], ["Ge", 0.6086, 0.8862, 0.4125], ["Ge", 0.8573, 0.6311, 0.4046], ["Ge", 0.9965, 0.2434, 0.3605], ["Ge", 0.2431, 0.9925, 0.3602], ["Ge", 0.9904, 0.7419, 0.3579], ["Ge", 0.245, 0.4988, 0.3605], ["Ge", 0.5047, 0.2511, 0.3585], ["Ge", 0.7426, 0.0013, 0.3638], ["Ge", 0.4929, 0.7515, 0.3648], ["Ge", 0.7441, 0.4989, 0.3599], ["Ge", 0.125, 0.125, 0.3147], ["Ge", 0.375, 0.375, 0.3147], ["Ge", 0.125, 0.625, 0.3147], ["Ge", 0.375, 0.875, 0.3147], ["Ge", 0.625, 0.125, 0.3147], ["Ge", 0.875, 0.375, 0.3147], ["Ge", 0.625, 0.625, 0.3147], ["Ge", 0.875, 0.875, 0.3147], ["Ge", 0.0, 0.0, 0.2697], ["Ge", 0.25, 0.25, 0.2697], ["Ge", 0.0, 0.5, 0.2697], ["Ge", 0.25, 0.75, 0.2697], ["Ge", 0.5, 0.0, 0.2697], ["Ge", 0.75, 0.25, 0.2697], ["Ge", 0.5, 0.5, 0.2697], ["Ge", 0.75, 0.75, 0.2697], ["Ge", 0.125, 0.375, 0.2248], ["Ge", 0.375, 0.125, 0.2248], ["Ge", 0.125, 0.875, 0.2248], ["Ge", 0.375, 0.625, 0.2248], ["Ge", 0.625, 0.375, 0.2248], ["Ge", 0.875, 0.125, 0.2248], ["Ge", 0.625, 0.875, 0.2248], ["Ge", 0.875, 0.625, 0.2248], ["Ge", 0.0, 0.25, 0.1798], ["Ge", 0.25, 0.0, 0.1798], ["Ge", 0.0, 0.75, 0.1798], ["Ge", 0.25, 0.5, 0.1798], ["Ge", 0.5, 0.25, 0.1798], ["Ge", 0.75, 0.0, 0.1798], ["Ge", 0.5, 0.75, 0.1798], ["Ge", 0.75, 0.5, 0.1798], ["Ge", 0.125, 0.125, 0.1349], ["Ge", 0.375, 0.375, 0.1349], ["Ge", 0.125, 0.625, 0.1349], ["Ge", 0.375, 0.875, 0.1349], ["Ge", 0.625, 0.125, 0.1349], ["Ge", 0.875, 0.375, 0.1349], ["Ge", 0.625, 0.625, 0.1349], ["Ge", 0.875, 0.875, 0.1349], ["Ge", 0.0032, 0.999, 0.088], ["Ge", 0.2483, 0.2508, 0.0879], ["Ge", 0.0012, 0.4982, 0.0873], ["Ge", 0.2544, 0.7454, 0.0892], ["Ge", 0.5076, 0.9935, 0.0909], ["Ge", 0.7568, 0.2461, 0.094], ["Ge", 0.5008, 0.501, 0.0882], ["Ge", 0.7506, 0.7504, 0.0872], ["Ge", 0.1255, 0.3733, 0.0392], ["Ge", 0.3807, 0.1182, 0.0497], ["Ge", 0.1319, 0.8714, 0.045], ["Ge", 0.3787, 0.6255, 0.0404], ["Ge", 0.6396, 0.3722, 0.0514], ["Ge", 0.8761, 0.1309, 0.0463], ["Ge", 0.6267, 0.8746, 0.0409], ["Ge", 0.8778, 0.6279, 0.0419], ["Ge", 0.9699, 0.2708, 0.9957], ["Ge", 0.2804, 0.9788, 0.0042], ["Ge", 0.0249, 0.7355, 0.9986], ["Ge", 0.2313, 0.5213, 0.9948], ["Ge", 0.528, 0.2288, 0.0117], ["Ge", 0.7356, 0.0294, 0.0009], ["Ge", 0.4857, 0.7689, 0.9935], ["Ge", 0.7664, 0.4797, 0.0013], ["O", 0.1081, 0.9311, 0.7979], ["Ti", 0.8075, 0.3892, 0.7238], ["O", 0.0502, 0.2888, 0.8079], ["O", 0.7142, 0.222, 0.5002], ["Ti", 0.6767, 0.6387, 0.9172], ["O", 0.3867, 0.2226, 0.7058], ["Ti", 0.8694, 0.2378, 0.8119], ["Ti", 0.3032, 0.8808, 0.6716], ["Ti", 0.2208, 0.1144, 0.605], ["O", 0.5321, 0.5385, 0.4892], ["O", 0.2826, 0.4097, 0.8492], ["O", 0.0745, 0.4147, 0.6208], ["O", 0.4831, 0.0964, 0.5019], ["O", 0.6676, 0.9137, 0.6353], ["Ti", 0.8797, 0.3284, 0.8986], ["O", 0.3314, 0.3628, 0.636], ["Ti", 0.0991, 0.0974, 0.7948], ["O", 0.378, 0.8774, 0.9785], ["O", 0.6681, 0.5057, 0.9584], ["Ti", 0.8447, 0.6492, 0.6744], ["O", 0.7552, 0.9036, 0.8071], ["O", 0.4835, 0.2737, 0.5497], ["O", 0.9076, 0.7979, 0.7704], ["O", 0.4594, 0.9536, 0.6838], ["Ti", 0.5899, 0.5167, 0.6268], ["O", 0.5505, 0.7114, 0.9486], ["Ti", 0.2357, 0.8502, 0.7659], ["Ti", 0.9187, 0.062, 0.9133], ["Ti", 0.7345, 0.8019, 0.7595], ["O", 0.2378, 0.2567, 0.9079], ["O", 0.3456, 0.7958, 0.8005], ["Ti", 0.0548, 0.7797, 0.6593], ["Ti", 0.7104, 0.2301, 0.6491], ["O", 0.0977, 0.323, 0.6993], ["Ti", 0.7545, 0.5305, 0.8156], ["Ti", 0.5261, 0.9923, 0.6227], ["O", 0.215, 0.0761, 0.9686], ["O", 0.8207, 0.006, 0.9556], ["O", 0.6818, 0.5672, 0.866], ["O", 0.2336, 0.2395, 0.5717], ["O", 0.0383, 0.3822, 0.8886], ["O", 0.2551, 0.019, 0.557], ["O", 0.7137, 0.9712, 0.7221], ["Ti", 0.9886, 0.6345, 0.7606], ["O", 0.1419, 0.8839, 0.7042], ["O", 0.8932, 0.5926, 0.8073], ["Ti", 0.1198, 0.3519, 0.7555], ["O", 0.0618, 0.0062, 0.9102], ["O", 0.6966, 0.7221, 0.5019], ["O", 0.9713, 0.7777, 0.8545], ["O", 0.6275, 0.5378, 0.5715], ["O", 0.3725, 0.3701, 0.4643], ["Ti", 0.5818, 0.6352, 0.5295], ["Ti", 0.0125, 0.3022, 0.6527], ["O", 0.3435, 0.0293, 0.8967], ["O", 0.0067, 0.6848, 0.7018], ["O", 0.7205, 0.565, 0.6527], ["O", 0.4612, 0.5798, 0.8294], ["O", 0.4767, 0.2637, 0.8935], ["Ti", 0.8911, 0.78, 0.9055], ["O", 0.7109, 0.2407, 0.5911], ["O", 0.0686, 0.1528, 0.6351], ["O", 0.0715, 0.008, 0.4888], ["Ti", 0.6757, 0.9054, 0.8599], ["O", 0.4754, 0.3384, 0.7838], ["O", 0.21, 0.7801, 0.6354], ["O", 0.5392, 0.1188, 0.7546], ["O", 0.3172, 0.9974, 0.7519], ["O", 0.7021, 0.4233, 0.7726], ["O", 0.8816, 0.3942, 0.9769], ["Ti", 0.5812, 0.3675, 0.9276], ["O", 0.4028, 0.1313, 0.8191], ["O", 0.935, 0.7092, 0.6298], ["O", 0.9655, 0.2101, 0.9442], ["O", 0.9789, 0.808, 0.9526], ["O", 0.8076, 0.1035, 0.6584], ["O", 0.2198, 0.2132, 0.7706], ["Ti", 0.4384, 0.2516, 0.6544], ["O", 0.8908, 0.1855, 0.8718], ["O", 0.5815, 0.0447, 0.5726], ["O", 0.7272, 0.3116, 0.9167], ["O", 0.2648, 0.5843, 0.5909], ["Ti", 0.3651, 0.1472, 0.7612], ["O", 0.0553, 0.0956, 0.7325], ["O", 0.4031, 0.87, 0.6176], ["Ti", 0.2054, 0.0925, 0.9104], ["O", 0.884, 0.3951, 0.4707], ["O", 0.7211, 0.7997, 0.903], ["O", 0.8544, 0.3381, 0.6655], ["Ti", 0.0778, 0.0303, 0.6841], ["O", 0.6784, 0.6688, 0.7848], ["Ti", 0.4598, 0.1141, 0.8704], ["Ti", 0.2707, 0.6103, 0.732], ["Ti", 0.1455, 0.3085, 0.8585], ["Ti", 0.2247, 0.4769, 0.6304], ["O", 0.6789, 0.2829, 0.7122], ["Ti", 0.3697, 0.7066, 0.6004], ["Ti", 0.9337, 0.8957, 0.8177], ["O", 0.187, 0.7874, 0.5061], ["O", 0.5596, 0.8365, 0.7577], ["Ti", 0.3584, 0.1795, 0.5381], ["O", 0.5756, 0.1355, 0.6544], ["O", 0.8686, 0.8747, 0.4703], ["O", 0.8543, 0.9492, 0.8743], ["O", 0.0799, 0.5926, 0.4719], ["O", 0.4818, 0.3268, 0.9717], ["O", 0.1524, 0.6927, 0.7657], ["O", 0.151, 0.1366, 0.8505], ["Ti", 0.6205, 0.1877, 0.547], ["O", 0.5557, 0.8094, 0.8434], ["O", 0.2536, 0.4508, 0.7627], ["Ti", 0.2119, 0.9473, 0.5063], ["O", 0.455, 0.7137, 0.5513], ["O", 0.897, 0.2965, 0.7545], ["O", 0.3302, 0.9363, 0.4673], ["O", 0.6245, 0.1308, 0.984], ["O", 0.0438, 0.4893, 0.7593], ["O", 0.2731, 0.4712, 0.9448], ["O", 0.4181, 0.5885, 0.7548], ["O", 0.9605, 0.9248, 0.6609], ["Ti", 0.5536, 0.9745, 0.729], ["Ti", 0.3496, 0.3903, 0.9041], ["O", 0.9407, 0.0767, 0.8051], ["O", 0.8537, 0.548, 0.7224], ["O", 0.5679, 0.3632, 0.6449], ["O", 0.4862, 0.4783, 0.9055], ["O", 0.1272, 0.6301, 0.9796], ["O", 0.2328, 0.0283, 0.6591], ["O", 0.3863, 0.1299, 0.6138], ["O", 0.2294, 0.557, 0.681], ["O", 0.2581, 0.1822, 0.4917], ["Ti", 0.616, 0.2691, 0.7662], ["Ti", 0.7874, 0.9471, 0.6696], ["O", 0.6014, 0.0383, 0.8735], ["Ti", 0.3894, 0.4667, 0.7977], ["O", 0.4689, 0.6239, 0.6339], ["O", 0.8356, 0.3811, 0.8434], ["O", 0.3197, 0.7702, 0.7167], ["Ti", 0.4923, 0.7189, 0.8022], ["O", 0.7773, 0.7767, 0.6988], ["O", 0.7171, 0.2012, 0.8031], ["O", 0.8401, 0.635, 0.9238]]}, "structure_after_r2scan": {"lattice_angstrom": [[11.361, 0.0, 0.0], [0.0, 11.361, 0.0], [0.0, 0.0, 31.588]], "sites_fractional": [["Ge", 0.9818, 0.9706, 0.4466], ["Ge", 0.2723, 0.2737, 0.4386], ["Ge", 0.9837, 0.4966, 0.4427], ["Ge", 0.1859, 0.7051, 0.4563], ["Ge", 0.4654, 0.0169, 0.453], ["Ge", 0.7785, 0.2856, 0.4552], ["Ge", 0.4762, 0.478, 0.4437], ["Ge", 0.7648, 0.7755, 0.452], ["Ge", 0.1169, 0.3765, 0.4017], ["Ge", 0.3755, 0.1302, 0.3969], ["Ge", 0.1158, 0.858, 0.4032], ["Ge", 0.3579, 0.6286, 0.41], ["Ge", 0.6302, 0.3743, 0.4056], ["Ge", 0.8751, 0.1311, 0.4103], ["Ge", 0.6127, 0.8856, 0.4126], ["Ge", 0.8617, 0.6321, 0.4034], ["Ge", 0.9968, 0.2443, 0.3595], ["Ge", 0.2447, 0.993, 0.3596], ["Ge", 0.9933, 0.7438, 0.3571], ["Ge", 0.2483, 0.5022, 0.3596], ["Ge", 0.5079, 0.2536, 0.3575], ["Ge", 0.7457, 0.0033, 0.3638], ["Ge", 0.4948, 0.7525, 0.3641], ["Ge", 0.7462, 0.5001, 0.359], ["Ge", 0.125, 0.125, 0.3147], ["Ge", 0.375, 0.375, 0.3147], ["Ge", 0.125, 0.625, 0.3147], ["Ge", 0.375, 0.875, 0.3147], ["Ge", 0.625, 0.125, 0.3147], ["Ge", 0.875, 0.375, 0.3147], ["Ge", 0.625, 0.625, 0.3147], ["Ge", 0.875, 0.875, 0.3147], ["Ge", 0.0, 0.0, 0.2697], ["Ge", 0.25, 0.25, 0.2697], ["Ge", 0.0, 0.5, 0.2697], ["Ge", 0.25, 0.75, 0.2697], ["Ge", 0.5, 0.0, 0.2697], ["Ge", 0.75, 0.25, 0.2697], ["Ge", 0.5, 0.5, 0.2697], ["Ge", 0.75, 0.75, 0.2697], ["Ge", 0.125, 0.375, 0.2248], ["Ge", 0.375, 0.125, 0.2248], ["Ge", 0.125, 0.875, 0.2248], ["Ge", 0.375, 0.625, 0.2248], ["Ge", 0.625, 0.375, 0.2248], ["Ge", 0.875, 0.125, 0.2248], ["Ge", 0.625, 0.875, 0.2248], ["Ge", 0.875, 0.625, 0.2248], ["Ge", 0.0, 0.25, 0.1798], ["Ge", 0.25, 0.0, 0.1798], ["Ge", 0.0, 0.75, 0.1798], ["Ge", 0.25, 0.5, 0.1798], ["Ge", 0.5, 0.25, 0.1798], ["Ge", 0.75, 0.0, 0.1798], ["Ge", 0.5, 0.75, 0.1798], ["Ge", 0.75, 0.5, 0.1798], ["Ge", 0.125, 0.125, 0.1349], ["Ge", 0.375, 0.375, 0.1349], ["Ge", 0.125, 0.625, 0.1349], ["Ge", 0.375, 0.875, 0.1349], ["Ge", 0.625, 0.125, 0.1349], ["Ge", 0.875, 0.375, 0.1349], ["Ge", 0.625, 0.625, 0.1349], ["Ge", 0.875, 0.875, 0.1349], ["Ge", 0.004, 0.9983, 0.0888], ["Ge", 0.2483, 0.2505, 0.0884], ["Ge", 0.001, 0.4974, 0.0872], ["Ge", 0.2546, 0.7449, 0.0891], ["Ge", 0.507, 0.9948, 0.0912], ["Ge", 0.7566, 0.2462, 0.094], ["Ge", 0.4994, 0.5013, 0.0892], ["Ge", 0.7508, 0.7512, 0.0883], ["Ge", 0.1247, 0.3701, 0.0386], ["Ge", 0.3809, 0.1198, 0.0493], ["Ge", 0.1317, 0.8719, 0.0446], ["Ge", 0.3789, 0.624, 0.0401], ["Ge", 0.6359, 0.3722, 0.052], ["Ge", 0.8769, 0.1291, 0.0466], ["Ge", 0.6279, 0.8756, 0.0418], ["Ge", 0.8766, 0.6298, 0.0424], ["Ge", 0.9663, 0.2693, 0.9961], ["Ge", 0.2833, 0.9776, 0.0047], ["Ge", 0.0261, 0.7337, 0.9989], ["Ge", 0.23, 0.5191, 0.9957], ["Ge", 0.5301, 0.228, 0.0115], ["Ge", 0.7366, 0.0292, 0.0017], ["Ge", 0.4879, 0.7693, 0.9955], ["Ge", 0.7639, 0.4806, 0.004], ["O", 0.1009, 0.9199, 0.7999], ["Ti", 0.8086, 0.3893, 0.7222], ["O", 0.0482, 0.2671, 0.8052], ["O", 0.7097, 0.2235, 0.5], ["Ti", 0.6778, 0.6376, 0.918], ["O", 0.3777, 0.2347, 0.7084], ["Ti", 0.8761, 0.2183, 0.8073], ["Ti", 0.2926, 0.8747, 0.6706], ["Ti", 0.2227, 0.1245, 0.6031], ["O", 0.5412, 0.5284, 0.4909], ["O", 0.2912, 0.4105, 0.8485], ["O", 0.0805, 0.4372, 0.619], ["O", 0.4834, 0.0976, 0.5007], ["O", 0.6277, 0.9286, 0.6583], ["Ti", 0.8823, 0.3246, 0.8917], ["O", 0.327, 0.3676, 0.6351], ["Ti", 0.1174, 0.0937, 0.7924], ["O", 0.3798, 0.8758, 0.9794], ["O", 0.6689, 0.5052, 0.9598], ["Ti", 0.8485, 0.6515, 0.6773], ["O", 0.7583, 0.9028, 0.8079], ["O", 0.4782, 0.2695, 0.5494], ["O", 0.9076, 0.7903, 0.7715], ["O", 0.4214, 0.974, 0.6883], ["Ti", 0.6091, 0.5147, 0.6263], ["O", 0.5563, 0.7128, 0.9508], ["Ti", 0.2266, 0.8506, 0.7673], ["Ti", 0.9191, 0.0627, 0.9141], ["Ti", 0.7335, 0.8027, 0.7609], ["O", 0.2442, 0.2522, 0.9049], ["O", 0.3478, 0.8, 0.7977], ["Ti", 0.0473, 0.7909, 0.6634], ["Ti", 0.7087, 0.2326, 0.6466], ["O", 0.0925, 0.3563, 0.6996], ["Ti", 0.7523, 0.5233, 0.8157], ["Ti", 0.5051, 0.006, 0.6258], ["O", 0.2219, 0.0737, 0.9674], ["O", 0.8218, 0.0021, 0.9563], ["O", 0.6849, 0.5592, 0.8668], ["O", 0.2369, 0.2476, 0.5682], ["O", 0.0463, 0.3689, 0.8821], ["O", 0.2692, 0.0323, 0.5535], ["O", 0.7371, 0.9855, 0.727], ["Ti", 0.9876, 0.6286, 0.7633], ["O", 0.1437, 0.8981, 0.7075], ["O", 0.8856, 0.5951, 0.8094], ["Ti", 0.1204, 0.3547, 0.7564], ["O", 0.064, 0.0118, 0.9103], ["O", 0.7173, 0.7098, 0.4997], ["O", 0.9732, 0.7723, 0.8559], ["O", 0.6567, 0.5318, 0.5717], ["O", 0.3758, 0.3705, 0.4631], ["Ti", 0.6076, 0.624, 0.5282], ["Ti", 0.0186, 0.3241, 0.6514], ["O", 0.353, 0.0288, 0.8957], ["O", 0.0096, 0.6833, 0.7033], ["O", 0.7339, 0.5496, 0.6584], ["O", 0.4606, 0.5846, 0.8288], ["O", 0.4834, 0.2673, 0.8927], ["Ti", 0.8924, 0.7805, 0.9059], ["O", 0.6998, 0.2392, 0.5892], ["O", 0.0795, 0.1752, 0.6374], ["O", 0.0793, 0.9986, 0.4898], ["Ti", 0.677, 0.9054, 0.86], ["O", 0.4787, 0.3407, 0.7823], ["O", 0.1893, 0.773, 0.6391], ["O", 0.5361, 0.1147, 0.7484], ["O", 0.272, 0.0225, 0.7654], ["O", 0.7015, 0.4214, 0.7698], ["O", 0.8821, 0.3969, 0.9829], ["Ti", 0.5874, 0.3713, 0.9275], ["O", 0.4266, 0.1335, 0.8186], ["O", 0.9227, 0.7259, 0.6333], ["O", 0.959, 0.2134, 0.9435], ["O", 0.983, 0.8073, 0.9524], ["O", 0.7955, 0.0997, 0.6529], ["O", 0.238, 0.2428, 0.7806], ["Ti", 0.4346, 0.2617, 0.6576], ["O", 0.8884, 0.1776, 0.869], ["O", 0.5714, 0.0403, 0.577], ["O", 0.7347, 0.3192, 0.915], ["O", 0.2923, 0.5949, 0.5896], ["Ti", 0.3674, 0.1543, 0.7643], ["O", 0.0775, 0.1245, 0.7311], ["O", 0.4004, 0.8624, 0.6195], ["Ti", 0.2129, 0.0899, 0.9098], ["O", 0.8848, 0.3973, 0.4708], ["O", 0.7207, 0.7963, 0.9011], ["O", 0.8573, 0.3354, 0.6627], ["Ti", 0.0801, 0.0436, 0.6839], ["O", 0.672, 0.6703, 0.7844], ["Ti", 0.4706, 0.116, 0.8718], ["Ti", 0.2764, 0.6149, 0.7319], ["Ti", 0.158, 0.2991, 0.8533], ["Ti", 0.2334, 0.4916, 0.6285], ["O", 0.6814, 0.2811, 0.7098], ["Ti", 0.4054, 0.706, 0.5973], ["Ti", 0.9361, 0.8917, 0.8185], ["O", 0.2015, 0.7794, 0.5063], ["O", 0.5653, 0.8469, 0.7514], ["Ti", 0.3467, 0.1864, 0.5302], ["O", 0.5665, 0.1452, 0.6567], ["O", 0.8736, 0.8766, 0.4697], ["O", 0.8587, 0.9462, 0.8751], ["O", 0.0847, 0.591, 0.4714], ["O", 0.487, 0.3248, 0.9705], ["O", 0.1525, 0.6918, 0.7658], ["O", 0.162, 0.1262, 0.8481], ["Ti", 0.6099, 0.1829, 0.5448], ["O", 0.5557, 0.8168, 0.8404], ["O", 0.2571, 0.4609, 0.7609], ["Ti", 0.2194, 0.9387, 0.5061], ["O", 0.4903, 0.718, 0.5494], ["O", 0.8979, 0.2959, 0.7518], ["O", 0.3329, 0.9383, 0.4664], ["O", 0.6262, 0.1299, 0.9839], ["O", 0.0483, 0.4845, 0.7739], ["O", 0.2728, 0.4658, 0.9456], ["O", 0.4249, 0.5947, 0.7541], ["O", 0.9576, 0.9405, 0.6677], ["Ti", 0.5632, 0.9768, 0.7179], ["Ti", 0.3535, 0.3913, 0.9042], ["O", 0.9461, 0.0672, 0.8012], ["O", 0.8691, 0.5442, 0.7255], ["O", 0.5672, 0.3678, 0.6445], ["O", 0.4877, 0.4814, 0.9064], ["O", 0.1262, 0.627, 0.9798], ["O", 0.2074, 0.0066, 0.6469], ["O", 0.377, 0.1344, 0.6212], ["O", 0.2434, 0.562, 0.6799], ["O", 0.2483, 0.1922, 0.4856], ["Ti", 0.6173, 0.265, 0.7634], ["Ti", 0.7852, 0.9527, 0.6753], ["O", 0.6112, 0.041, 0.8771], ["Ti", 0.3912, 0.4686, 0.7965], ["O", 0.4968, 0.6272, 0.6344], ["O", 0.8371, 0.3743, 0.8384], ["O", 0.3164, 0.7749, 0.7166], ["Ti", 0.4937, 0.7199, 0.7999], ["O", 0.7739, 0.7763, 0.7006], ["O", 0.7189, 0.1937, 0.7983], ["O", 0.8377, 0.6368, 0.9268]]}, "definitions": "The barrier for holes is the channel's valence edge less the insulator's, and that for electrons is the insulator's conduction edge less the channel's. By our own rule, the glass's valence edge passes over one filled level for every 20 anions, which in oxides usually puts it 0.2 to 0.7 eV under the highest, and with nitrogen can put it further. Its conduction edge passes over up to as many empty levels that are spread over fewer than ten atoms.", "run_times": ["r²SCAN and HSE06 on the channel's crystal in our DFT code (8 atoms): 44 s on 16 vCPUs (Intel Xeon).", "melt, quench and vibrations of the glass with PET-MAD, 6 runs (105 atoms): 1,273 to 3,228 s each on 4 vCPUs (AMD EPYC, Intel Xeon).", "r²SCAN relaxation of the glass in our DFT code, 6 runs (105 atoms): 143 to 1,404 s each on 16 vCPUs (AMD EPYC, Intel Xeon).", "levels of the glass in our DFT code, once with HSE06 and twice with dielectric-dependent PBE0, 6 runs (105 atoms): 282 to 732 s each on 16 vCPUs (AMD EPYC).", "melt and quench of the insulator on the channel with PET-MAD, 10 runs (230 atoms): 546 to 1,151 s each on 16 vCPUs (AMD EPYC, Intel Xeon).", "r²SCAN relaxation of the stack in our DFT code, 10 runs (230 atoms): 224 to 449 s each on 16 vCPUs (AMD EPYC, Intel Xeon)."]}